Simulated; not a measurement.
{"formula": "In3AlAs4", "space_group": "P-43m", "property": "a dopant's or impurity's charge states, levels and formation energy", "of": {"defect": "Be on In's site"}, "series": ["Guests on In's site in In3AlAs4 (P-43m)", "Be on In's site in different crystals"], "results": {"r²SCAN+rVV10": {"method": {"name": "r²SCAN+rVV10 supercell at one k-point, searched from several starting structures in PBEsol, corrected for its size, and set against HSE06's band edges, with the energies of the states that are stable or nearly so from a larger supercell of 96 atoms at four k-points", "program": "VASP 6.6.1 for the supercells and the alignment of the band edges, and our DFT code for the host's permittivities, gap in HSE06 and competing phases, with our own scripts for the search, the relaxations and the size correction", "known_error": "As it's run here, 23 levels of single acceptors were 0.20 eV from measured ones on average, or 48% of their mean depth, and mostly too deep. It gave no value for 1 more, which may be the harder ones. The tests of the method as it's run here weren't blind: the calculation, and our rules for which values count, were refined after results on those cases had been seen, though nothing was fitted to them. With earlier builds and no larger supercell, a blind test missed our pass mark on 15 acceptors, whose depths were 0.20 eV from measured ones on average (75% of the mean depth), and mostly too large. Formation energies were checked only for 8 interstitial 3d metals in Si, and were 0.43 eV (16%) from measured ones on average, and mostly too low.", "formation_energies": "They are VASP's, all raised by 0.02 eV, which is our DFT code's difference from it on single points at a charge of −1, each with its own elements. That is because VASP's PAW files here are lighter."}, "values": {"host_band_gap_in_HSE06_eV": 1.04, "stable_charges": [0, -1], "transition_levels": [{"charges": "0/-1", "rests_on": "a hydrogen-like model with r²SCAN's band mass", "above_valence_band_eV": 0.04, "below_conduction_band_eV": 0.99, "kind": "shallow acceptor"}], "formation_energy_with_fermi_level_at_valence_band_top_eV": {"0": 0.88, "-1": 0.92}, "formation_energy_with_fermi_level_in_mid_gap_eV": 0.41, "growth_for_these_energies": {"favours_the_defect": "most", "chemical_potentials_from_elements_at_0_K_eV": {"Be": -0.11, "In": -0.42}, "in_equilibrium_with": ["the phases into which the crystal would decompose, in its place", "solid Be₃As₂ from our own calculations", "solid BeAs₂ (structure by analogy)", "solid InAs from the Materials Project"]}}, "bader_charges": {"method": "Bader's partition of r²SCAN+rVV10's density in our DFT code, on VASP's structures and spins, in units of e. They are usually much smaller than formal charges.", "by_the_cell's_charge": {"−1": {"guest": 1.58, "atom_that_it_replaces": 0.84, "nearest_neighbours": [{"element": "As", "count": 4, "mean_charge": -1.38, "in_the_perfect_crystal": -1.15}]}}}, "second_code": {"method": "Our DFT code repeated the stable states in r²SCAN+rVV10 as single points on VASP's structures and spins, with its own PAW files and its own energies of the elements. It then searched each for a lower electronic state, with the spin free and the atoms held. The structures, the band edges, any change in a larger supercell and any hydrogen-like estimate are taken from the first calculation, so those aren't checked.", "formation_energy_from_the_elements_in_mid_gap": {"VASP_eV": 0.7, "dft_eV": 0.72, "difference_as_percent": 2.9}, "search_by_charge": {"−1": "It found no state more than 0.05 eV lower."}}}, "HSE06": {"method": {"name": "HSE06 supercell at one k-point, with the atoms relaxed from where r²SCAN+rVV10 left them after a search in PBEsol, and corrected for its size, with r²SCAN+rVV10's changes of energy in a larger supercell of 96 atoms at four k-points", "program": "Our DFT code, after the semilocal runs in VASP 6.6.1, with our own scripts for the search, the relaxations and the size correction", "known_error": "As it's run here, 22 levels of single acceptors were 0.12 eV from measured ones on average, or 29% of their mean depth. It gave no value for 2 more, which may be the harder ones. The tests of the method as it's run here weren't blind: the calculation, and our rules for which values count, were refined after results on those cases had been seen, though nothing was fitted to them."}, "values": {"host_band_gap_eV": 1.04, "stable_charges": [0, -1], "transition_levels": [{"charges": "0/-1", "rests_on": "a hydrogen-like model with r²SCAN's band mass", "above_valence_band_eV": 0.04, "below_conduction_band_eV": 0.99, "kind": "shallow acceptor"}]}}, "DD-RSH-CAM": {"method": {"name": "DD-RSH-CAM supercell at one k-point, with the atoms relaxed from where r²SCAN+rVV10 left them after a search in PBEsol, and corrected for its size, with r²SCAN+rVV10's changes of energy in a larger supercell of 96 atoms at four k-points", "program": "Our DFT code, after the semilocal runs in VASP 6.6.1, with our own scripts for the search, the relaxations and the size correction", "known_error": "As it's run here, 20 levels of single acceptors were 0.53 eV from measured ones on average, or 122% of their mean depth, and mostly too deep. We count that as a miss. It gave no value for 4 more, which may be the harder ones. The tests of the method as it's run here weren't blind: the calculation, and our rules for which values count, were refined after results on those cases had been seen, though nothing was fitted to them."}, "values": {"host_band_gap_eV": 1.15, "stable_charges": [0, -1], "transition_levels": [{"charges": "0/-1", "rests_on": "a hydrogen-like model with r²SCAN's band mass", "above_valence_band_eV": 0.04, "below_conduction_band_eV": 1.11, "kind": "shallow acceptor"}]}}}, "agreement": "The functionals r²SCAN+rVV10, HSE06 and DD-RSH-CAM agree that this defect can turn negative (an acceptor level), and that it is stable at a charge of 0 and −1. A level counts here however deep it is, and needn't dope the crystal. The one level that can be compared is (0/−1): r²SCAN+rVV10, HSE06 and DD-RSH-CAM make it shallow by the same hydrogen-like model, and differ by 1% of the gap. These results aren't independent: the hybrids start from r²SCAN+rVV10's structures and spins, or from each other's, and try no other charge, and r²SCAN+rVV10 takes HSE06's band edges.", "formation_energy_from_the_elements_in_mid_gap": {"about": "The guest comes from its element at 0 K, and any atom that it replaces returns to its own, so no compound limits their chemical potentials. The Fermi level is in the middle of HSE06's gap, and each method has its own lowest charge there. The elements have r²SCAN's structures and magnetic orders in each method, but for weak moments and moves worth under 0.05 eV, and any change that r²SCAN found in a larger supercell is added in each. Unless it's noted otherwise, the r²SCAN and rev-vdW-DF2 values are VASP's, shifted by our DFT code's difference from it on single points in r²SCAN. The HSE06 value comes from the same code and supercells as its levels, with no dispersion forces. The rev-vdW-DF2 value comes from single points in VASP on r²SCAN's structures and spins, at each charge within 0.5 eV of the lowest in r²SCAN. HSE06's and rev-vdW-DF2's formation energies haven't been checked against measurements.", "r²SCAN+rVV10": {"program": "VASP, shifted towards our DFT code", "charge": -1, "energy_eV": 0.72}, "HSE06": {"program": "our DFT code", "charge": -1, "energy_eV": 0.65, "by_charge_with_fermi_level_at_valence_band_top_eV": {"−1": 1.17}}, "rev-vdW-DF2": {"program": "VASP, shifted towards our DFT code", "charge": -1, "energy_eV": 0.21}, "agreement": {"on_the_sign": "they agree", "spread_eV": 0.51, "spread_as_percent_of_the_mean_size": 97}}, "explaining_quantities": {"about": "These are for the first supercell, and the charges that came out stable, except those whose energy is only an estimate. Each functional relaxes from the last one's structure, and stops once it's predicted to gain under 8 meV more (16 in r²SCAN, after its first step), so distances may be a few hundredths of an Å off its own minimum, or still the last one's. One k-point can split bonds that should be equal, by as much as 6% for a soft centre in a narrow gap, and so a splitting of that size doesn't show a real distortion. A guest's move off its site may be false too. Orbitals are Kohn–Sham ones at the supercell's one k-point, which misses the band edges, and count from that functional's own valence-band top with no correction for the cell's charge, so they aren't transition levels. The nearest atoms needn't all be bonded.", "host_band_edges_on_r²SCAN+rVV10's_structure_with_the_mean_potentials_aligned": {"r²SCAN+rVV10": {"valence_band_top_eV": 0.0, "conduction_band_bottom_eV": 0.74}, "HSE06": {"valence_band_top_eV": -0.17, "conduction_band_bottom_eV": 0.87}}, "host_static_permittivity_in_r²SCAN_principal_values": [13.6, 13.6, 13.6], "r²SCAN+rVV10": {"moments_and_shares": "within VASP's atomic spheres", "nearest_atoms_of_the_replaced_atom_Å": {"As": [2.62, 2.62, 2.62, 2.63]}, "by_charge": {"-1": {"no_atom_moved_in_this_functional": true, "nearest_atoms_Å": {"As": [2.3, 2.3, 2.3, 2.3]}, "guest_off_its_site_Å": 0.01, "largest_move_of_a_host_atom_Å": 0.33, "the_cell's_moment_μB": 0, "highest_filled_orbital": {"eV": -0.37, "percent_on_the_guest": 1}, "lowest_empty_orbital": {"eV": 2.12, "percent_on_the_guest": 1}}}}, "HSE06": {"moments_and_shares": "Hirshfeld's and Voronoi's, in our DFT code", "nearest_atoms_of_the_replaced_atom_Å": {"As": [2.62, 2.62, 2.62, 2.63]}, "by_charge": {"-1": {"nearest_atoms_Å": {"As": [2.31, 2.31, 2.31, 2.32]}, "guest_off_its_site_Å": 0.01, "largest_move_of_a_host_atom_Å": 0.31, "the_cell's_moment_μB": 0, "highest_filled_orbital": {"eV": -0.42, "percent_on_the_guest": 1}, "lowest_empty_orbital": {"eV": 2.48, "percent_on_the_guest": 2}}}}, "DD-RSH-CAM": {"moments_and_shares": "Hirshfeld's and Voronoi's, in our DFT code", "nearest_atoms_of_the_replaced_atom_Å": {"As": [2.62, 2.62, 2.62, 2.63]}, "by_charge": {"-1": {"nearest_atoms_Å": {"As": [2.31, 2.31, 2.31, 2.31]}, "guest_off_its_site_Å": 0.01, "largest_move_of_a_host_atom_Å": 0.32, "the_cell's_moment_μB": 0, "highest_filled_orbital": {"eV": -0.4, "percent_on_the_guest": 1}, "lowest_empty_orbital": {"eV": 2.51, "percent_on_the_guest": 2}}}}}, "structure": {"host": {"relaxed_in": "r²SCAN+rVV10", "relaxed_by": "our DFT code", "cell": {"a": 5.973}, "sites": [["In", "3c", 0, 0.5, 0.5], ["Al", "1a", 0, 0, 0], ["As", "4e", 0.2392, 0.2392, 0.2392]], "starting_structure": "an ordered model of a disordered alloy, made by putting other elements into a structure from the Materials Project or the Crystallography Open Database and relaxing it with the learned potential PET-OMat"}, "defect_in_r²SCAN+rVV10": {"supercell_vectors_Å": [[-5.973, -5.973, 5.973], [-5.973, 5.973, 5.973], [-5.973, 0.0, -11.945]], "the_16_nearest_atoms_from_the_guest_by_charge_Å": {"-1": [["As", -1.24, 1.36, -1.37], ["As", 1.24, 1.37, 1.37], ["As", -1.24, -1.38, 1.37], ["As", 1.24, -1.38, -1.37], ["In", -2.91, 2.89, -0.02], ["In", 2.91, 2.9, 0.02], ["Al", 0.0, 2.9, 2.91], ["Al", 0.0, 2.9, -2.91], ["In", 2.91, 0.02, 2.9], ["In", -2.92, 0.02, -2.91], ["In", -2.91, -2.92, 0.04], ["In", 2.91, -2.92, -0.05], ["In", 2.91, -0.05, -2.93], ["Al", 0.03, -2.93, -2.91], ["Al", -0.03, -2.93, 2.91], ["In", -2.91, -0.05, 2.93]]}}}, "notes": {"on all the methods": ["Charges from +1 to −1 were calculated, in a supercell of 48 atoms whose images lie 10.3 Å apart. There, at one mean-value k-point, away from Γ, VASP relaxed 14 defect structures with PBEsol, and then, with r²SCAN+rVV10, the best at each charge that the defect held. A relaxation stops, often at its first step in the second functional, once it is predicted to gain under 4 meV more in the first or 8 meV in the second (16 after its first step), and that gain is counted. One that runs out of steps may have up to 50 meV left. The size correction (after Kumagai and Oba) uses a static permittivity of 13.6. Of the structures in PBEsol, 4 began from random distortions, at a charge of −1. Where PBEsol left other forms near the best there, the lowest few were relaxed in r²SCAN+rVV10 too. That stage found no clearly lower state that is counted.", "Only the nearest neighbours are listed, so longer bonds may be left out.", "Every value leaves out spin–orbit coupling, which in r²SCAN+rVV10 narrows the host's gap by 0.10 eV (14%).", "The host was relaxed with its symmetry kept. On a coarser k-mesh that both codes took, VASP's gap with the supercell's PAW files differs from our DFT code's in HSE06 by −0.013 eV (−1.3%), and in DD-RSH-CAM by −0.074 eV (−6.4%). The conduction-band bottom is set by our DFT code's gap, so depths below it from VASP's cells would change by as much against VASP's own.", "DD-RSH-CAM's share of exact exchange comes from the electronic permittivity in r²SCAN, and wasn't made self-consistent. Fitted to the screening in the random-phase approximation on r²SCAN's bands, its inverse range is 1.17 Å⁻¹.", "The search can still miss a lower structure. In 91 settled defects of a random sample, twelve further random starting structures at each charge that they held lowered the least energy at some Fermi level by over 0.1 eV in 11, in r²SCAN's first supercell. The median of those falls was 0.4 eV (17% of the gap), and the largest 1.9 eV. Counting unstable charges too, 27 of 424 states fell by over 0.1 eV. This record's values include no such further random structures.", "To scale any error here, 0.1 eV is 9.6% of this crystal's gap in HSE06. The tests and other runs of ours that the methods' notes cite mostly used earlier builds of the programs."], "on r²SCAN+rVV10": ["Aligned by the mean electrostatic potential, HSE06's valence-band top lies 0.17 eV below r²SCAN+rVV10's, and its conduction-band bottom 0.13 eV above r²SCAN+rVV10's, whose gap is 0.74 eV with the supercell's settings. Unless it is said below, a deep level stays put while those edges move, so its depth changes by that edge's shift.", "With r²SCAN+rVV10, VASP also relaxed the states that are stable or nearly so in a larger supercell, of 96 atoms whose images lie 14.6 Å apart, and corrected them likewise. That changed their energies by −0.02 eV at −1. In that cell they and the perfect crystal were last relaxed with four k-points in place of one, which by itself changed their energies by up to 0.01 eV. The results include those changes, while the structures are the first cell's. Any other charge takes the change of the nearest one that was repeated. Counting from the valence-band top, the first cell alone gave (0/−1) shallow, about 0.043 eV from the valence-band top by a hydrogen-like model.", "The level (0/−1) is shallow: no deeper state of its hole was found by a search that began in PBEsol, and a hydrogen-like model with a calculated band mass of 0.59 free-electron masses binds it by roughly 0.043 eV.", "At a charge of −1, it has 4 As at 2.30 Å, where In had 4 As at 2.63 Å.", "These energies put the crystal 8 meV per atom above its competing phases of other formulas, which is within the functional's error, so it is taken as level with them, which narrows the chemical potentials' range or fixes them.", "With the Fermi level at the valence-band top, the formation energy is 1.84 eV at a charge of +1. By these runs that charge is never stable, and in a larger cell the defect may not keep it.", "With the Fermi level less than 0.11 eV below the conduction-band bottom its energy is below zero, so it would form until it had pushed the Fermi level back.", "The chemical potentials rest on energies at 0 K in r²SCAN+rVV10, by our DFT code, of the elements, the host and any competing phases, each relaxed within its symmetry and searched for lower magnetic states in small cells. Those phases were picked from lists of known and predicted crystals by earlier calculations and learned potentials' estimates, so one may have been missed. Unmeasured cells that seem to be only the host with a little of the guest weren't counted.", "The potentials depend on a compound of which our lists have no measured structure. If it isn't really so stable, the defect would usually cost less."], "on HSE06": ["Our DFT code then relaxed the perfect cell and three of the defect's structures in HSE06, on the same lattice but without dispersion forces. The perfect cell's atoms hardly moved. The valence-band top and the gap of 1.04 eV are HSE06's by our DFT code for the crystal's own cell, whose atoms were relaxed likewise, but on a k-mesh and with its symmetry kept. That hardly changed the gap.", "At each structure's end our DFT code searched for a lower electronic state, with the net spin free. The atoms were held in that search, so it can miss a state that is lower only once they have moved. For the states that count it found none more than 0.03 eV lower.", "With r²SCAN+rVV10, VASP also relaxed the states that are stable or nearly so in a larger supercell, of 96 atoms whose images lie 14.6 Å apart, and corrected them likewise. That changed their energies by −0.02 eV at −1. In that cell they and the perfect crystal were last relaxed with four k-points in place of one, which by itself changed their energies by up to 0.01 eV. HSE06 wasn't run in that cell, and its energies at those charges are given the same changes. Any other charge takes the change of the nearest one that was repeated.", "As the Fermi level rises through the gap, the defect's charge goes from 0 to −1. (0/−1) is shallow: no deeper state of its hole was found, and a hydrogen-like model with a calculated band mass of 0.59 free-electron masses binds it by roughly 0.043 eV. No positive state was found to be stable in the gap (though the crossing (+1/−1) lies only 0.39 eV inside the valence band).", "Counting from the valence-band top, the study from r²SCAN+rVV10's energies, in the same gap, has (0/−1) shallow, about 0.043 eV from the valence-band top by a hydrogen-like model.", "At a charge of −1, it has 4 As at 2.31 Å, where In had 4 As at 2.63 Å.", "In HSE06 some of the charge is in a band at a charge of 0, so that state is left out.", "The defect's own relaxation in HSE06 gained 0.04 eV at +1 and 0.01 eV at −1.", "These further numbers aren't settled. A state at a charge of 0 isn't counted, since some of the charge is in a band. If it is counted, then by HSE06's own states, at +1, 0 and −1, (0/−1) lies 0.23 eV inside the valence band. The energy of so spread a hole depends on the cell. At its one k-point, the perfect crystal's highest filled level lies 0.51 eV below the valence-band top, and the hole gains up to 0.10 eV by exchange with itself.", "A shallow level's depth isn't the hybrid's own, since the model takes the mass and permittivity that the study in r²SCAN used."], "on DD-RSH-CAM": ["Our DFT code then relaxed the perfect cell and three of the defect's structures in DD-RSH-CAM, on the same lattice but without dispersion forces. The perfect cell's atoms hardly moved. The valence-band top and the gap of 1.15 eV are DD-RSH-CAM's by our DFT code for the crystal's own cell, whose atoms were relaxed likewise, but on a k-mesh and with its symmetry kept. That hardly changed the gap. DD-RSH-CAM's share of exact exchange falls from 100% at short range to 9% at long range, which is the inverse of the crystal's electronic permittivity, and is half way between at 0.4 Å.", "At each structure's end our DFT code searched for a lower electronic state, with the net spin free. The atoms were held in that search, so it can miss a state that is lower only once they have moved. For the states that count it found none more than 0.03 eV lower.", "With r²SCAN+rVV10, VASP also relaxed the states that are stable or nearly so in a larger supercell, of 96 atoms whose images lie 14.6 Å apart, and corrected them likewise. That changed their energies by −0.02 eV at −1. In that cell they and the perfect crystal were last relaxed with four k-points in place of one, which by itself changed their energies by up to 0.01 eV. DD-RSH-CAM wasn't run in that cell, and its energies at those charges are given the same changes. Any other charge takes the change of the nearest one that was repeated.", "As the Fermi level rises through the gap, the defect's charge goes from 0 to −1. (0/−1) is shallow: no deeper state of its hole was found, and a hydrogen-like model with a calculated band mass of 0.59 free-electron masses binds it by roughly 0.043 eV. No positive state was found to be stable in the gap (though the crossing (+1/−1) lies only 0.37 eV inside the valence band).", "Counting from the valence-band top, the study from r²SCAN+rVV10's energies, in HSE06's gap of 1.0 eV, has (0/−1) shallow, about 0.043 eV from the valence-band top by a hydrogen-like model.", "At a charge of −1, it has 4 As at 2.31 Å, where In had 4 As at 2.63 Å.", "At a charge of +1 it can rearrange, but the best such structure that was found misses being stable by 0.79 eV where it comes nearest: it has 4 As at 2.23 to 2.32 Å, where In had 4 As at 2.63 Å, and lies 0.4 Å off the site, and 2 As atoms have moved 0.8 Å towards the defect's site, and two As have formed a bond of 2.58 Å.", "In DD-RSH-CAM some of the charge is in a band at a charge of 0, so that state is left out.", "The defect's own relaxation in DD-RSH-CAM gained 0.02 eV at +1 and 0.01 eV at −1.", "These further numbers aren't settled. A state at a charge of 0 isn't counted, since some of the charge is in a band. If it is counted, then by DD-RSH-CAM's own states, at +1, 0 and −1, (0/−1) lies 0.15 eV inside the valence band. The energy of so spread a hole depends on the cell. At its one k-point, the perfect crystal's highest filled level lies 0.50 eV below the valence-band top, and the hole gains up to 0.16 eV by exchange with itself.", "A shallow level's depth isn't the hybrid's own, since the model takes the mass and permittivity that the study in r²SCAN used."]}, "run_times": ["HSE06 single point, with a search for lower states, in our DFT code (48 atoms): 138 s on 8 vCPUs (AMD EPYC).", "HSE06 relaxation, with a search for lower states, in our DFT code, 4 runs (48 atoms): 60 to 528 s each on 8 vCPUs (AMD EPYC, Intel Xeon).", "HSE06 band edges of the host in our DFT code (8 atoms): 7 s on 16 vCPUs (AMD EPYC).", "HSE06 relaxation of the host's own cell in our DFT code (8 atoms): 22 s on 8 vCPUs (Intel Xeon).", "HSE06 band edges of the host in our DFT code (8 atoms): 18 s on 8 vCPUs (AMD EPYC).", "DD-RSH-CAM single point, with a search for lower states, in our DFT code (48 atoms): 179 s on 8 vCPUs (AMD EPYC).", "DD-RSH-CAM relaxation, with a search for lower states, in our DFT code, 4 runs (48 atoms): 82 to 678 s each on 8 vCPUs (AMD EPYC, Intel Xeon).", "DD-RSH-CAM band edges of the host in our DFT code (8 atoms): 8 s on 16 vCPUs (AMD EPYC).", "DD-RSH-CAM relaxation of the host's own cell in our DFT code (8 atoms): 57 s on 8 vCPUs (Intel Xeon).", "DD-RSH-CAM band edges of the host in our DFT code (8 atoms): 63 s on 8 vCPUs (Intel Xeon).", "HSE06 single point of a reference in our DFT code, 2 runs (1 to 2 atoms): 12 to 15 s each on 8 vCPUs (AMD EPYC).", "r²SCAN+rVV10 single point, with a search for lower states, in our DFT code, 2 runs (48 atoms): 31 to 40 s each on 8 vCPUs (AMD EPYC).", "r²SCAN+rVV10 single point of a reference in our DFT code, 2 runs (1 to 2 atoms): 3 to 5 s each on 8 vCPUs (AMD EPYC, Intel Xeon)."]}